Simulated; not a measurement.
{"material": "amorphous Zr₅₈Ta₃₀Si₁₂ oxide", "nominal_atomic_percent": {"O": 68.25, "Si": 3.81, "Ta": 9.52, "Zr": 18.41}, "how_its_cells_were_made": "The learned potential PET-MAD-S 1.6 cooled 6 melts of about 104 atoms (starting temperature 4000 to 4500 K) at 88 to 99 K/ps, with its pressure corrected to DFT's, to 45% of their starting temperature, and then to 300 K in a few ps. VASP, in r²SCAN+rVV10 without spin, then relaxed each glass's atoms and volume at 0 K. Springs kept the hot anions from pairing. So fast a quench leaves more disorder than a real glass has, and the composition may really crystallise or unmix.", "cell": "Number 2 of 6. One cell's values scatter about the glass's.", "atoms_in_the_cell": {"O": 71, "Si": 4, "Ta": 10, "Zr": 19}, "structure": {"method": "A learned potential's quench, last relaxed in r²SCAN+rVV10 by our DFT code.", "cubic_cell_side_angstrom": 10.94, "positions_angstrom": {"O": [[7.39, 7.47, 9.14], [9.45, 5.91, 4.0], [2.59, 4.14, 9.11], [10.6, 7.26, 2.39], [5.76, 10.8, 6.66], [5.42, 8.4, 0.54], [3.16, 0.02, 7.58], [8.61, 5.79, 7.73], [4.83, 10.28, 9.38], [9.75, 10.05, 1.94], [5.44, 2.21, 2.71], [0.58, 5.47, 5.39], [10.34, 7.32, 6.47], [0.55, 8.97, 0.66], [7.74, 10.5, 10.68], [7.81, 8.09, 3.48], [7.34, 2.73, 0.72], [10.1, 2.57, 1.54], [10.31, 1.58, 4.64], [10.09, 0.04, 10.02], [2.02, 8.0, 8.22], [6.87, 8.36, 6.14], [6.62, 10.08, 2.21], [5.61, 5.11, 8.13], [5.08, 8.03, 8.35], [3.93, 1.07, 4.97], [0.53, 3.66, 7.66], [2.72, 3.64, 5.37], [2.52, 5.98, 6.91], [8.44, 7.92, 0.52], [5.01, 6.43, 5.89], [2.66, 6.74, 0.05], [3.34, 8.91, 6.2], [10.24, 9.58, 4.24], [1.87, 10.33, 3.94], [7.71, 9.99, 8.13], [8.86, 2.57, 9.58], [0.97, 9.63, 6.37], [2.86, 9.54, 1.71], [5.42, 5.2, 0.75], [0.29, 3.61, 10.45], [7.43, 3.4, 4.17], [1.34, 1.18, 6.05], [3.25, 1.52, 9.87], [9.64, 3.82, 5.69], [8.11, 1.12, 2.87], [7.89, 4.83, 10.09], [4.32, 4.46, 3.02], [1.56, 1.03, 0.95], [6.7, 5.97, 2.99], [5.12, 9.19, 3.99], [5.28, 3.82, 5.34], [2.45, 9.59, 9.91], [9.58, 0.84, 7.45], [1.7, 5.22, 2.17], [6.72, 1.42, 8.91], [9.8, 5.6, 0.44], [7.4, 5.57, 5.64], [4.32, 2.81, 7.56], [4.64, 0.18, 1.07], [4.38, 7.3, 2.65], [7.26, 3.26, 6.98], [8.43, 4.45, 2.02], [1.51, 7.5, 4.06], [0.21, 3.82, 3.49], [8.2, 10.5, 5.51], [2.45, 2.36, 3.05], [5.09, 3.22, 10.03], [2.98, 3.61, 0.62], [10.2, 8.25, 9.59], [0.39, 5.89, 9.17]], "Si": [[0.93, 4.33, 9.08], [7.1, 9.93, 6.59], [6.88, 3.95, 5.59], [3.5, 3.15, 10.09]], "Ta": [[9.64, 9.47, 0.14], [3.94, 2.79, 4.04], [2.9, 0.04, 0.21], [0.51, 5.9, 3.47], [9.48, 5.7, 5.96], [9.19, 3.73, 0.25], [8.61, 0.73, 9.0], [4.73, 9.2, 2.13], [2.64, 10.72, 5.59], [3.56, 9.15, 8.16]], "Zr": [[6.76, 3.54, 8.95], [6.28, 4.13, 2.14], [1.24, 3.05, 1.63], [8.33, 10.05, 3.48], [6.4, 9.04, 9.91], [4.88, 1.06, 8.06], [1.43, 7.47, 6.23], [0.7, 9.13, 2.78], [3.97, 4.71, 6.81], [0.69, 3.14, 5.71], [9.24, 2.81, 3.51], [6.55, 6.71, 7.42], [9.13, 6.51, 9.63], [3.69, 5.75, 1.46], [1.3, 7.72, 10.07], [5.88, 7.32, 4.32], [8.52, 6.61, 2.21], [6.56, 1.03, 1.5], [10.46, 10.88, 5.85]]}}, "density": {"method": "The volume that VASP's r²SCAN+rVV10 gave after the learned potential's quench.", "known_error": "It was 4% from the measured density (root mean square) in 45 oxide glasses and dense films.", "g_per_cm3": 6.08}, "thermal_conductivity": {"method": "Calculated by the harmonic theory of Allen and Feldman, in r²SCAN+rVV10 without spin, by our plane-wave PAW DFT code. That relaxed the cell's atoms again at its volume, to 0.003 eV/Å, and found its force constants by perturbation theory, at 500 eV and Γ. They were interpolated to 4×4×4 wavevectors, with the long-ranged forces of the Born charges. A mode's diffusivity sums its couplings to the others by the heat flux, and we gave that sum's delta function a Gaussian's standard deviation of 1.1 meV, which is four spacings of the lower half of the modes. The modes have Bose–Einstein statistics, and the structure is frozen at every temperature. Anharmonicity, the long free paths of sound waves, any electrons' heat and a film's interfaces are left out.", "known_error": "It usually reads low, and it failed its check on films. For about 55 bulk oxide glasses at room temperature, it gave a median 0.8 of the measured value, and 0.65 to 1.1 for eight in ten. About a quarter of those were measured as diffusivities, which we multiplied by our own heat capacities. For 19 oxide and nitride films the median was 0.8 too, but that range was 0.5 to 1.6, and it predicted the changes between one laboratory's films no better than assuming none. In–Zn and In–Ga–Zn oxides read 0.45 to 0.75, and no oxide of Hf or Zr could be checked. Other temperatures are nearly unchecked, and the cold values can be much lower still, as Si₃N₄'s was at 100 K.", "cautions": ["Some of these results are doubtful; see the notes after them."], "at_300_k_w_per_m_k": 0.85, "along_x_y_and_z_at_300_k_w_per_m_k": [0.806, 0.88, 0.864], "by_temperature_w_per_m_k": {"100 K": 0.405, "150 K": 0.572, "200 K": 0.695, "250 K": 0.785, "300 K": 0.85, "400 K": 0.933, "500 K": 0.98, "600 K": 1.01}, "notes_on_the_results": {"cautions": ["In this cell, some interpolated modes away from Γ are imaginary, and are left out."]}}, "dielectric_response": {"method": "Perturbation theory in r²SCAN+rVV10 by our DFT code, on a shifted 2×2×2 mesh, with the ions' part from the harmonic modes at Γ. One soft mode can dominate that part in a cell.", "known_error": "These weren't themselves checked against measurements. In 356 oxide cells both constants were a median 2% above those of a method in VASP, whose static constant erred by about 25% against measured oxides. That one was 1.6 to 1.8 times too high for five of nine films with much La or Zr, and only 0.4 to 0.6 of the four highest measured constants, those of Nb₂O₅, SrTa₂O₆, LaLuO₃ and a bismuth borate.", "electronic_dielectric_constant": 4.36, "static_dielectric_constant": 21.2, "mean_born_charges_e": {"O": -2.44, "Si": 3.81, "Ta": 5.84, "Zr": 5.25}}, "run_times": ["r²SCAN+rVV10 relaxation, perturbation theory with a field and Allen–Feldman sums in our DFT code (104 atoms): 604 s on 16 vCPUs (AMD EPYC)."]}